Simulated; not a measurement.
{"material": "amorphous Zn₀.₆Al₀.₄O₀.₇₃N₀.₃₁ on 4H-SiC", "family": "amorphous insulators on GaN and silicon carbide", "design": {"channel": "4H-SiC", "host": "Zn", "guest": "Al", "share": 0.4, "nitrogen": 0.3}, "what": "one periodic stack of amorphous Zn₀.₆Al₀.₄O₀.₇₃N₀.₃₁ and 4H-SiC(0001), with two interfaces", "formula": "Al26Zn39C120H24N24O54Si120", "method": "Quenched from the melt with the learned potential PET-MAD, and partly relaxed in r²SCAN with the channel's inner planes held. The barriers use this stack's line-up, HSE06 edges for the channel, and dielectric-dependent PBE0 edges for the vibrating glass. The channel is two mirrored halves, whose backs are capped with hydrogen and face each other across a gap.", "check_against_measurements": {"summary": "Barriers for holes were compared with 18 photoemission values from three groups, mostly of simple oxides on GaN. A change of insulator within one group's values was 0.63 eV off, against 1.03 eV for predicting no change, but among the metal oxides alone it was hardly better than predicting no change. Barriers for electrons failed the same check (1.6 eV off, no better than no change), and oxynitrides, the interface's own dipole and the other properties are unchecked.", "properties": {"barrier for holes": {"bar": "missed, with an error in a change of 0.63 eV, where 0.5 was allowed and predicting no change gives 1.03", "least_change_taken_as_resolved": "0.65 eV"}}, "failed": {"barrier for electrons": "an error in a change of 1.63 eV, against a bar of 0.50 and 1.60 for predicting no change"}}, "known_limit": "Against 12 measured cases on GaN and SiC, ten of this method's conduction edges were within about 0.8 eV, as often high as low. MgO's was about 3 eV too low, and that of an oxide of Al and Ti 1.5 eV too high. So a change in the barrier for electrons between insulators was no better than predicting none.", "caveats": ["By our own rule, a cell is partly crystallised if its cations' strongest Bragg peak is over half a perfect crystal's. Glassy ones have 0.15 to 0.4 of it, and some lie between.", "The hybrid's gaps of these glasses can miss those of real films by about 2 eV either way. Silica's is 9.9 eV against a measured 8.9 (Afanas'ev and Stesmans, 2000), and MgO's barriers on GaN are 2.3 eV for holes and 0.1 for electrons, against a measured 1.2 and 2.8 (Supardan and colleagues, 2019)."], "quench_ps": 14.1, "partly_crystallised": false, "strongest_bragg_peak_of_the_cations": 0.264, "barriers_ev": {"electrons": -0.929, "holes": 1.397}, "r2scan_gap_at_one_k_point_ev": 1.715, "largest_force_left_ev_angstrom": 0.043, "structure_from_learned_potential": {"lattice_angstrom": [[9.228, 5.328, 0.0], [-9.228, 5.328, 0.0], [0.0, 0.0, 48.5]], "sites_fractional": [["Si", 0.9974, 0.4976, 0.5655], ["Si", 0.1626, 0.8317, 0.5664], ["Si", 0.0008, 0.0012, 0.5624], ["Si", 0.166, 0.3337, 0.565], ["Si", 0.3324, 0.6651, 0.5659], ["Si", 0.3304, 0.1642, 0.5655], ["Si", 0.499, 0.502, 0.5642], ["Si", 0.6653, 0.832, 0.564], ["Si", 0.4966, 0.9988, 0.5648], ["Si", 0.6602, 0.3336, 0.5678], ["Si", 0.8298, 0.6664, 0.5652], ["Si", 0.8296, 0.162, 0.5671], ["C", 0.1647, 0.6653, 0.553], ["C", 0.3302, 0.9976, 0.5525], ["C", 0.1674, 0.1684, 0.5516], ["C", 0.3319, 0.5002, 0.5518], ["C", 0.4986, 0.8331, 0.5521], ["C", 0.4969, 0.3327, 0.5526], ["C", 0.6653, 0.667, 0.5515], ["C", 0.831, 0.9992, 0.5519], ["C", 0.6645, 0.1671, 0.5536], ["C", 0.83, 0.498, 0.5532], ["C", 0.9983, 0.8316, 0.5514], ["C", 0.9961, 0.3302, 0.5528], ["Si", 0.1662, 0.6665, 0.5137], ["Si", 0.3326, 0.9994, 0.5134], ["Si", 0.1675, 0.1675, 0.5129], ["Si", 0.3329, 0.5001, 0.5131], ["Si", 0.4995, 0.8332, 0.5131], ["Si", 0.4997, 0.333, 0.5135], ["Si", 0.6666, 0.6668, 0.5128], ["Si", 0.8325, 0.0001, 0.513], ["Si", 0.6666, 0.1673, 0.514], ["Si", 0.8325, 0.4993, 0.5138], ["Si", 0.9999, 0.8325, 0.513], ["Si", 0.9989, 0.3326, 0.5136], ["C", 0.1667, 0.5, 0.5003], ["C", 0.3333, 0.8333, 0.5003], ["C", 0.1667, 1.0, 0.5003], ["C", 0.3333, 0.3333, 0.5003], ["C", 0.5, 0.6667, 0.5003], ["C", 0.5, 0.1667, 0.5003], ["C", 0.6667, 0.5, 0.5003], ["C", 0.8333, 0.8333, 0.5003], ["C", 0.6667, 1.0, 0.5003], ["C", 0.8333, 0.3333, 0.5003], ["C", 0.0, 0.6667, 0.5003], ["C", 0.0, 0.1667, 0.5003], ["Si", 0.1667, 0.5, 0.4612], ["Si", 0.3333, 0.8333, 0.4612], ["Si", 0.1667, 1.0, 0.4612], ["Si", 0.3333, 0.3333, 0.4612], ["Si", 0.5, 0.6667, 0.4612], ["Si", 0.5, 0.1667, 0.4612], ["Si", 0.6667, 0.5, 0.4612], ["Si", 0.8333, 0.8333, 0.4612], ["Si", 0.6667, 1.0, 0.4612], ["Si", 0.8333, 0.3333, 0.4612], ["Si", 0.0, 0.6667, 0.4612], ["Si", 0.0, 0.1667, 0.4612], ["C", 0.1667, 0.6667, 0.4482], ["C", 0.3333, 0.0, 0.4482], ["C", 0.1667, 0.1667, 0.4482], ["C", 0.3333, 0.5, 0.4482], ["C", 0.5, 0.8333, 0.4482], ["C", 0.5, 0.3333, 0.4482], ["C", 0.6667, 0.6667, 0.4482], ["C", 0.8333, 0.0, 0.4482], ["C", 0.6667, 0.1667, 0.4482], ["C", 0.8333, 0.5, 0.4482], ["C", 0.0, 0.8333, 0.4482], ["C", 0.0, 0.3333, 0.4482], ["Si", 0.1667, 0.6667, 0.4093], ["Si", 0.3333, 0.0, 0.4093], ["Si", 0.1667, 0.1667, 0.4093], ["Si", 0.3333, 0.5, 0.4093], ["Si", 0.5, 0.8333, 0.4093], ["Si", 0.5, 0.3333, 0.4093], ["Si", 0.6667, 0.6667, 0.4093], ["Si", 0.8333, 0.0, 0.4093], ["Si", 0.6667, 0.1667, 0.4093], ["Si", 0.8333, 0.5, 0.4093], ["Si", 0.0, 0.8333, 0.4093], ["Si", 0.0, 0.3333, 0.4093], ["C", 1.0, 0.5, 0.3964], ["C", 0.1667, 0.8333, 0.3964], ["C", 0.0, 0.0, 0.3964], ["C", 0.1667, 0.3333, 0.3964], ["C", 0.3333, 0.6667, 0.3964], ["C", 0.3333, 0.1667, 0.3964], ["C", 0.5, 0.5, 0.3964], ["C", 0.6667, 0.8333, 0.3964], ["C", 0.5, 1.0, 0.3964], ["C", 0.6667, 0.3333, 0.3964], ["C", 0.8333, 0.6667, 0.3964], ["C", 0.8333, 0.1667, 0.3964], ["Si", 1.0, 0.5, 0.3574], ["Si", 0.1667, 0.8333, 0.3574], ["Si", 0.0, 0.0, 0.3574], ["Si", 0.1667, 0.3333, 0.3574], ["Si", 0.3333, 0.6667, 0.3574], ["Si", 0.3333, 0.1667, 0.3574], ["Si", 0.5, 0.5, 0.3574], ["Si", 0.6667, 0.8333, 0.3574], ["Si", 0.5, 1.0, 0.3574], ["Si", 0.6667, 0.3333, 0.3574], ["Si", 0.8333, 0.6667, 0.3574], ["Si", 0.8333, 0.1667, 0.3574], ["C", 0.1667, 0.6667, 0.3444], ["C", 0.3333, 0.0, 0.3444], ["C", 0.1667, 0.1667, 0.3444], ["C", 0.3333, 0.5, 0.3444], ["C", 0.5, 0.8333, 0.3444], ["C", 0.5, 0.3333, 0.3444], ["C", 0.6667, 0.6667, 0.3444], ["C", 0.8333, 0.0, 0.3444], ["C", 0.6667, 0.1667, 0.3444], ["C", 0.8333, 0.5, 0.3444], ["C", 0.0, 0.8333, 0.3444], ["C", 0.0, 0.3333, 0.3444], ["H", 0.1667, 0.6667, 0.3223], ["H", 0.3333, 0.0, 0.3223], ["H", 0.1667, 0.1667, 0.3223], ["H", 0.3333, 0.5, 0.3223], ["H", 0.5, 0.8333, 0.3223], ["H", 0.5, 0.3333, 0.3223], ["H", 0.6667, 0.6667, 0.3223], ["H", 0.8333, 0.0, 0.3223], ["H", 0.6667, 0.1667, 0.3223], ["H", 0.8333, 0.5, 0.3223], ["H", 0.0, 0.8333, 0.3223], ["H", 0.0, 0.3333, 0.3223], ["Si", 0.0023, 0.506, 0.0001], ["Si", 0.172, 0.8397, 0.9993], ["Si", 0.0022, 0.0042, 0.0003], ["Si", 0.1679, 0.3371, 0.9998], ["Si", 0.3363, 0.6722, 0.0002], ["Si", 0.3345, 0.1692, 0.998], ["Si", 0.4992, 0.5028, 0.002], ["Si", 0.6709, 0.8398, 0.9979], ["Si", 0.5005, 0.007, 0.0012], ["Si", 0.6692, 0.3404, 0.0008], ["Si", 0.8381, 0.6712, 0.0022], ["Si", 0.8334, 0.1703, 0.9976], ["C", 0.1693, 0.6707, 0.0129], ["C", 0.3342, 0.0053, 0.0133], ["C", 0.1694, 0.1707, 0.0127], ["C", 0.3339, 0.504, 0.0135], ["C", 0.5038, 0.8386, 0.0122], ["C", 0.4994, 0.336, 0.0128], ["C", 0.6687, 0.671, 0.0125], ["C", 0.8342, 0.0041, 0.0121], ["C", 0.6696, 0.1721, 0.0128], ["C", 0.8367, 0.5046, 0.0138], ["C", 0.0033, 0.8376, 0.0133], ["C", 0.0001, 0.3368, 0.0119], ["Si", 0.1672, 0.6673, 0.0518], ["Si", 0.333, 0.001, 0.0519], ["Si", 0.1674, 0.1673, 0.0516], ["Si", 0.3329, 0.5003, 0.0522], ["Si", 0.501, 0.8343, 0.0516], ["Si", 0.4991, 0.3329, 0.0519], ["Si", 0.6671, 0.6679, 0.052], ["Si", 0.8331, 0.0009, 0.0513], ["Si", 0.6676, 0.1675, 0.0517], ["Si", 0.8342, 0.5006, 0.0524], ["Si", 0.001, 0.8344, 0.0521], ["Si", 0.9997, 0.3335, 0.0514], ["C", 0.1667, 0.5, 0.0648], ["C", 0.3333, 0.8333, 0.0648], ["C", 0.1667, 1.0, 0.0648], ["C", 0.3333, 0.3333, 0.0648], ["C", 0.5, 0.6667, 0.0648], ["C", 0.5, 0.1667, 0.0648], ["C", 0.6667, 0.5, 0.0648], ["C", 0.8333, 0.8333, 0.0648], ["C", 0.6667, 1.0, 0.0648], ["C", 0.8333, 0.3333, 0.0648], ["C", 0.0, 0.6667, 0.0648], ["C", 0.0, 0.1667, 0.0648], ["Si", 0.1667, 0.5, 0.1038], ["Si", 0.3333, 0.8333, 0.1038], ["Si", 0.1667, 1.0, 0.1038], ["Si", 0.3333, 0.3333, 0.1038], ["Si", 0.5, 0.6667, 0.1038], ["Si", 0.5, 0.1667, 0.1038], ["Si", 0.6667, 0.5, 0.1038], ["Si", 0.8333, 0.8333, 0.1038], ["Si", 0.6667, 1.0, 0.1038], ["Si", 0.8333, 0.3333, 0.1038], ["Si", 0.0, 0.6667, 0.1038], ["Si", 0.0, 0.1667, 0.1038], ["C", 0.1667, 0.6667, 0.1168], ["C", 0.3333, 0.0, 0.1168], ["C", 0.1667, 0.1667, 0.1168], ["C", 0.3333, 0.5, 0.1168], ["C", 0.5, 0.8333, 0.1168], ["C", 0.5, 0.3333, 0.1168], ["C", 0.6667, 0.6667, 0.1168], ["C", 0.8333, 0.0, 0.1168], ["C", 0.6667, 0.1667, 0.1168], ["C", 0.8333, 0.5, 0.1168], ["C", 0.0, 0.8333, 0.1168], ["C", 0.0, 0.3333, 0.1168], ["Si", 0.1667, 0.6667, 0.1558], ["Si", 0.3333, 0.0, 0.1558], ["Si", 0.1667, 0.1667, 0.1558], ["Si", 0.3333, 0.5, 0.1558], ["Si", 0.5, 0.8333, 0.1558], ["Si", 0.5, 0.3333, 0.1558], ["Si", 0.6667, 0.6667, 0.1558], ["Si", 0.8333, 0.0, 0.1558], ["Si", 0.6667, 0.1667, 0.1558], ["Si", 0.8333, 0.5, 0.1558], ["Si", 0.0, 0.8333, 0.1558], ["Si", 0.0, 0.3333, 0.1558], ["C", 1.0, 0.5, 0.1686], ["C", 0.1667, 0.8333, 0.1686], ["C", 0.0, 0.0, 0.1686], ["C", 0.1667, 0.3333, 0.1686], ["C", 0.3333, 0.6667, 0.1686], ["C", 0.3333, 0.1667, 0.1686], ["C", 0.5, 0.5, 0.1686], ["C", 0.6667, 0.8333, 0.1686], ["C", 0.5, 1.0, 0.1686], ["C", 0.6667, 0.3333, 0.1686], ["C", 0.8333, 0.6667, 0.1686], ["C", 0.8333, 0.1667, 0.1686], ["Si", 1.0, 0.5, 0.2077], ["Si", 0.1667, 0.8333, 0.2077], ["Si", 0.0, 0.0, 0.2077], ["Si", 0.1667, 0.3333, 0.2077], ["Si", 0.3333, 0.6667, 0.2077], ["Si", 0.3333, 0.1667, 0.2077], ["Si", 0.5, 0.5, 0.2077], ["Si", 0.6667, 0.8333, 0.2077], ["Si", 0.5, 1.0, 0.2077], ["Si", 0.6667, 0.3333, 0.2077], ["Si", 0.8333, 0.6667, 0.2077], ["Si", 0.8333, 0.1667, 0.2077], ["C", 0.1667, 0.6667, 0.2207], ["C", 0.3333, 0.0, 0.2207], ["C", 0.1667, 0.1667, 0.2207], ["C", 0.3333, 0.5, 0.2207], ["C", 0.5, 0.8333, 0.2207], ["C", 0.5, 0.3333, 0.2207], ["C", 0.6667, 0.6667, 0.2207], ["C", 0.8333, 0.0, 0.2207], ["C", 0.6667, 0.1667, 0.2207], ["C", 0.8333, 0.5, 0.2207], ["C", 0.0, 0.8333, 0.2207], ["C", 0.0, 0.3333, 0.2207], ["H", 0.1667, 0.6667, 0.2427], ["H", 0.3333, 0.0, 0.2427], ["H", 0.1667, 0.1667, 0.2427], ["H", 0.3333, 0.5, 0.2427], ["H", 0.5, 0.8333, 0.2427], ["H", 0.5, 0.3333, 0.2427], ["H", 0.6667, 0.6667, 0.2427], ["H", 0.8333, 0.0, 0.2427], ["H", 0.6667, 0.1667, 0.2427], ["H", 0.8333, 0.5, 0.2427], ["H", 0.0, 0.8333, 0.2427], ["H", 0.0, 0.3333, 0.2427], ["O", 0.0401, 0.1731, 0.8576], ["Zn", 0.5125, 0.9591, 0.7304], ["Zn", 0.8275, 0.2725, 0.7181], ["N", 0.8253, 0.1501, 0.6031], ["N", 0.7776, 0.5764, 0.8049], ["Zn", 0.3764, 0.6184, 0.7238], ["Al", 0.9033, 0.798, 0.8502], ["Al", 0.989, 0.0598, 0.8866], ["Zn", 0.8058, 0.1347, 0.6661], ["O", 0.9077, 0.9773, 0.7411], ["N", 0.6923, 0.133, 0.7409], ["O", 0.5051, 0.2879, 0.7565], ["O", 0.2699, 0.2627, 0.812], ["Zn", 0.6649, 0.1738, 0.6181], ["N", 0.078, 0.1547, 0.9172], ["Zn", 0.9217, 0.3669, 0.8732], ["Zn", 0.9161, 0.6078, 0.7141], ["Al", 0.3541, 0.1069, 0.749], ["Zn", 0.7123, 0.5196, 0.7701], ["N", 0.4364, 0.9142, 0.9179], ["O", 0.0102, 0.4021, 0.9059], ["N", 0.9443, 0.0745, 0.797], ["Al", 0.5031, 0.8362, 0.6144], ["O", 0.3387, 0.5133, 0.9153], ["Zn", 0.5321, 0.8605, 0.9435], ["Al", 0.9585, 0.0744, 0.7091], ["O", 0.5176, 0.7498, 0.8741], ["O", 0.805, 0.9917, 0.6884], ["O", 0.9745, 0.4678, 0.7109], ["Al", 0.6858, 0.9032, 0.8677], ["O", 0.3971, 0.9791, 0.7634], ["O", 0.0228, 0.2497, 0.7232], ["Al", 0.7833, 0.4964, 0.8366], ["N", 0.6568, 0.5796, 0.9191], ["O", 0.0484, 0.8386, 0.827], ["Zn", 0.2608, 0.4022, 0.7877], ["O", 0.0084, 0.9055, 0.8787], ["O", 0.1079, 0.3814, 0.814], ["N", 0.1494, 0.8314, 0.6023], ["Zn", 0.8278, 0.5063, 0.6169], ["O", 0.8414, 0.672, 0.9672], ["Al", 0.7669, 0.9715, 0.8155], ["Zn", 0.2299, 0.2976, 0.7285], ["Zn", 0.5655, 0.4063, 0.723], ["Zn", 0.9962, 0.3449, 0.9454], ["O", 0.57, 0.2255, 0.9194], ["O", 0.7803, 0.8564, 0.8414], ["O", 0.5434, 0.8716, 0.6485], ["Zn", 0.5113, 0.3303, 0.9435], ["Zn", 0.0443, 0.4934, 0.6719], ["O", 0.6723, 0.1923, 0.6588], ["Al", 0.3339, 0.5094, 0.9513], ["O", 0.6578, 0.8312, 0.5991], ["O", 0.3951, 0.4565, 0.7083], ["O", 0.8924, 0.5596, 0.6569], ["N", 0.8206, 0.6152, 0.8644], ["O", 0.0102, 0.0158, 0.9666], ["Zn", 0.8462, 0.7797, 0.7385], ["O", 0.3475, 0.6658, 0.9663], ["Al", 0.4845, 0.4659, 0.6752], ["O", 0.0074, 0.2957, 0.6577], ["Zn", 0.3659, 0.7825, 0.8875], ["O", 0.9985, 0.4952, 0.6003], ["N", 0.3435, 0.6733, 0.6014], ["Al", 0.9661, 0.7158, 0.7984], ["O", 0.6715, 0.3536, 0.9677], ["O", 0.1685, 0.3409, 0.5985], ["O", 0.2529, 0.4792, 0.7536], ["N", 0.1776, 0.3432, 0.964], ["Zn", 0.6672, 0.2429, 0.7711], ["Zn", 0.4553, 0.1458, 0.6773], ["O", 0.0626, 0.6239, 0.8117], ["N", 0.6487, 0.3353, 0.6038], ["Zn", 0.7259, 0.3905, 0.6682], ["O", 0.7024, 0.0382, 0.8436], ["Zn", 0.6652, 0.6632, 0.6215], ["Zn", 0.4681, 0.3323, 0.6195], ["Zn", 0.8517, 0.9984, 0.6196], ["Zn", 0.354, 0.8216, 0.6726], ["O", 0.2117, 0.6364, 0.6555], ["O", 0.4923, 0.0129, 0.9674], ["Al", 0.6481, 0.1709, 0.8399], ["Zn", 0.2966, 0.9972, 0.6236], ["O", 0.9182, 0.8847, 0.6423], ["Zn", 0.8534, 0.0217, 0.9407], ["N", 0.1721, 0.8371, 0.9643], ["O", 0.3197, 0.0473, 0.7152], ["O", 0.331, 0.1576, 0.5992], ["N", 0.8308, 0.1726, 0.9618], ["N", 0.5619, 0.1693, 0.8066], ["Al", 0.4618, 0.0781, 0.8982], ["O", 0.9035, 0.3814, 0.7755], ["O", 0.3493, 0.863, 0.8193], ["Zn", 0.6095, 0.8162, 0.6815], ["N", 0.4533, 0.797, 0.7067], ["O", 0.504, 0.5129, 0.5981], ["N", 0.6784, 0.8311, 0.9616], ["Zn", 0.327, 0.5051, 0.6209], ["Al", 0.1628, 0.1653, 0.9497], ["O", 0.1911, 0.7725, 0.8701], ["O", 0.0054, 0.8077, 0.6992], ["N", 0.3303, 0.1634, 0.9616], ["Al", 0.1826, 0.7795, 0.8334], ["Zn", 0.1747, 0.678, 0.619], ["O", 0.9993, 0.8349, 0.7712], ["Al", 0.3296, 0.9802, 0.9454], ["O", 0.0038, 0.998, 0.596], ["Al", 0.0096, 0.6834, 0.952], ["O", 0.6355, 0.6455, 0.664], ["O", 0.9888, 0.7052, 0.9163], ["Al", 0.9882, 0.8419, 0.6126], ["N", 0.2971, 0.9724, 0.6625], ["Al", 0.0309, 0.015, 0.7704], ["Al", 0.0834, 0.2078, 0.823], ["O", 0.8007, 0.9743, 0.896], ["Al", 0.6793, 0.6631, 0.9522], ["O", 0.4945, 0.9879, 0.5997], ["Al", 0.1259, 0.8539, 0.8942], ["O", 0.501, 0.5158, 0.9666], ["Zn", 0.174, 0.2596, 0.6623], ["N", 0.8296, 0.6757, 0.6007], ["N", 0.8315, 0.3533, 0.8392], ["O", 0.2682, 0.0084, 0.9097], ["Zn", 0.8583, 0.7299, 0.6687], ["O", 0.1172, 0.1054, 0.6909], ["Zn", 0.8024, 0.077, 0.7648], ["Zn", 0.5292, 0.6153, 0.8978], ["N", 0.7457, 0.5809, 0.7335], ["Zn", 0.1609, 0.3463, 0.9029], ["Zn", 0.0489, 0.4188, 0.748], ["Al", 0.9746, 0.4292, 0.8091], ["O", 0.2052, 0.1393, 0.757], ["Zn", 0.9987, 0.3197, 0.6172], ["Al", 0.176, 0.9703, 0.6909], ["N", 0.5547, 0.346, 0.6857], ["O", 0.5229, 0.1327, 0.8655], ["Zn", 0.6776, 0.1926, 0.9465], ["N", 0.358, 0.3853, 0.6468], ["Zn", 0.4167, 0.2188, 0.8089], ["Al", 0.8143, 0.6195, 0.9003], ["O", 0.9987, 0.5207, 0.9656], ["O", 0.6303, 0.9416, 0.7912], ["Al", 0.4752, 0.9705, 0.7953]]}, "structure_after_r2scan": {"lattice_angstrom": [[9.228, 5.328, 0.0], [-9.228, 5.328, 0.0], [0.0, 0.0, 48.5]], "sites_fractional": [["Si", 0.9975, 0.4952, 0.5654], ["Si", 0.1619, 0.8288, 0.566], ["Si", 0.0008, 0.9991, 0.5625], ["Si", 0.166, 0.3316, 0.5648], ["Si", 0.3322, 0.6627, 0.5658], ["Si", 0.33, 0.1618, 0.5653], ["Si", 0.498, 0.4992, 0.5641], ["Si", 0.665, 0.8296, 0.5637], ["Si", 0.4962, 0.9964, 0.5648], ["Si", 0.6602, 0.3316, 0.5677], ["Si", 0.8295, 0.6641, 0.5652], ["Si", 0.8296, 0.1595, 0.5667], ["C", 0.1646, 0.6631, 0.5529], ["C", 0.3301, 0.9954, 0.5525], ["C", 0.167, 0.1662, 0.5516], ["C", 0.3316, 0.4981, 0.5517], ["C", 0.4985, 0.8313, 0.552], ["C", 0.4966, 0.3307, 0.5525], ["C", 0.6647, 0.6646, 0.5515], ["C", 0.8312, 0.9969, 0.5518], ["C", 0.6642, 0.1652, 0.5537], ["C", 0.8302, 0.4963, 0.5532], ["C", 0.9979, 0.8298, 0.5514], ["C", 0.9961, 0.3284, 0.5527], ["Si", 0.1662, 0.666, 0.5136], ["Si", 0.3325, 0.999, 0.5134], ["Si", 0.1674, 0.1671, 0.5129], ["Si", 0.3329, 0.4997, 0.5131], ["Si", 0.4995, 0.8328, 0.5131], ["Si", 0.4995, 0.3327, 0.5135], ["Si", 0.6666, 0.6664, 0.5128], ["Si", 0.8326, 0.9997, 0.5129], ["Si", 0.6665, 0.167, 0.5139], ["Si", 0.8325, 0.499, 0.5137], ["Si", 0.9997, 0.8321, 0.5129], ["Si", 0.9989, 0.3323, 0.5135], ["C", 0.1667, 0.5, 0.5003], ["C", 0.3333, 0.8333, 0.5003], ["C", 0.1667, 1.0, 0.5003], ["C", 0.3333, 0.3333, 0.5003], ["C", 0.5, 0.6667, 0.5003], ["C", 0.5, 0.1667, 0.5003], ["C", 0.6667, 0.5, 0.5003], ["C", 0.8333, 0.8333, 0.5003], ["C", 0.6667, 1.0, 0.5003], ["C", 0.8333, 0.3333, 0.5003], ["C", 0.0, 0.6667, 0.5003], ["C", 0.0, 0.1667, 0.5003], ["Si", 0.1667, 0.5, 0.4612], ["Si", 0.3333, 0.8333, 0.4612], ["Si", 0.1667, 1.0, 0.4612], ["Si", 0.3333, 0.3333, 0.4612], ["Si", 0.5, 0.6667, 0.4612], ["Si", 0.5, 0.1667, 0.4612], ["Si", 0.6667, 0.5, 0.4612], ["Si", 0.8333, 0.8333, 0.4612], ["Si", 0.6667, 1.0, 0.4612], ["Si", 0.8333, 0.3333, 0.4612], ["Si", 0.0, 0.6667, 0.4612], ["Si", 0.0, 0.1667, 0.4612], ["C", 0.1667, 0.6667, 0.4482], ["C", 0.3333, 0.0, 0.4482], ["C", 0.1667, 0.1667, 0.4482], ["C", 0.3333, 0.5, 0.4482], ["C", 0.5, 0.8333, 0.4482], ["C", 0.5, 0.3333, 0.4482], ["C", 0.6667, 0.6667, 0.4482], ["C", 0.8333, 0.0, 0.4482], ["C", 0.6667, 0.1667, 0.4482], ["C", 0.8333, 0.5, 0.4482], ["C", 0.0, 0.8333, 0.4482], ["C", 0.0, 0.3333, 0.4482], ["Si", 0.1667, 0.6667, 0.4093], ["Si", 0.3333, 0.0, 0.4093], ["Si", 0.1667, 0.1667, 0.4093], ["Si", 0.3333, 0.5, 0.4093], ["Si", 0.5, 0.8333, 0.4093], ["Si", 0.5, 0.3333, 0.4093], ["Si", 0.6667, 0.6667, 0.4093], ["Si", 0.8333, 0.0, 0.4093], ["Si", 0.6667, 0.1667, 0.4093], ["Si", 0.8333, 0.5, 0.4093], ["Si", 0.0, 0.8333, 0.4093], ["Si", 0.0, 0.3333, 0.4093], ["C", 1.0, 0.5, 0.3964], ["C", 0.1667, 0.8333, 0.3964], ["C", 0.0, 0.0, 0.3964], ["C", 0.1667, 0.3333, 0.3964], ["C", 0.3333, 0.6667, 0.3964], ["C", 0.3333, 0.1667, 0.3964], ["C", 0.5, 0.5, 0.3964], ["C", 0.6667, 0.8333, 0.3964], ["C", 0.5, 1.0, 0.3964], ["C", 0.6667, 0.3333, 0.3964], ["C", 0.8333, 0.6667, 0.3964], ["C", 0.8333, 0.1667, 0.3964], ["Si", 1.0, 0.5, 0.3574], ["Si", 0.1667, 0.8333, 0.3574], ["Si", 0.0, 0.0, 0.3574], ["Si", 0.1667, 0.3333, 0.3574], ["Si", 0.3333, 0.6667, 0.3574], ["Si", 0.3333, 0.1667, 0.3574], ["Si", 0.5, 0.5, 0.3574], ["Si", 0.6667, 0.8333, 0.3574], ["Si", 0.5, 1.0, 0.3574], ["Si", 0.6667, 0.3333, 0.3574], ["Si", 0.8333, 0.6667, 0.3574], ["Si", 0.8333, 0.1667, 0.3574], ["C", 0.1667, 0.6667, 0.3444], ["C", 0.3333, 0.0, 0.3444], ["C", 0.1667, 0.1667, 0.3444], ["C", 0.3333, 0.5, 0.3444], ["C", 0.5, 0.8333, 0.3444], ["C", 0.5, 0.3333, 0.3444], ["C", 0.6667, 0.6667, 0.3444], ["C", 0.8333, 0.0, 0.3444], ["C", 0.6667, 0.1667, 0.3444], ["C", 0.8333, 0.5, 0.3444], ["C", 0.0, 0.8333, 0.3444], ["C", 0.0, 0.3333, 0.3444], ["H", 0.1667, 0.6667, 0.3223], ["H", 0.3333, 0.0, 0.3223], ["H", 0.1667, 0.1667, 0.3223], ["H", 0.3333, 0.5, 0.3223], ["H", 0.5, 0.8333, 0.3223], ["H", 0.5, 0.3333, 0.3223], ["H", 0.6667, 0.6667, 0.3223], ["H", 0.8333, 0.0, 0.3223], ["H", 0.6667, 0.1667, 0.3223], ["H", 0.8333, 0.5, 0.3223], ["H", 0.0, 0.8333, 0.3223], ["H", 0.0, 0.3333, 0.3223], ["Si", 0.0019, 0.5038, 0.0002], ["Si", 0.1714, 0.8375, 0.9992], ["Si", 0.0018, 0.0026, 0.0001], ["Si", 0.1676, 0.3354, 0.9996], ["Si", 0.3357, 0.6704, 0.0003], ["Si", 0.3348, 0.1673, 0.9979], ["Si", 0.4992, 0.5011, 0.002], ["Si", 0.6707, 0.837, 0.9979], ["Si", 0.5, 0.0048, 0.001], ["Si", 0.669, 0.3387, 0.0006], ["Si", 0.8381, 0.6694, 0.0022], ["Si", 0.833, 0.168, 0.9975], ["C", 0.1689, 0.669, 0.0129], ["C", 0.3341, 0.0034, 0.0132], ["C", 0.1692, 0.1691, 0.0126], ["C", 0.3338, 0.5024, 0.0135], ["C", 0.5037, 0.8371, 0.0122], ["C", 0.4995, 0.3346, 0.0127], ["C", 0.6686, 0.669, 0.0125], ["C", 0.8341, 0.0022, 0.012], ["C", 0.6691, 0.1703, 0.0126], ["C", 0.8363, 0.5029, 0.0138], ["C", 0.003, 0.8366, 0.0131], ["C", 0.9999, 0.335, 0.0118], ["Si", 0.1671, 0.667, 0.0518], ["Si", 0.3329, 0.0007, 0.0518], ["Si", 0.1674, 0.167, 0.0515], ["Si", 0.3327, 0.4999, 0.0522], ["Si", 0.501, 0.8341, 0.0516], ["Si", 0.499, 0.3326, 0.0518], ["Si", 0.6671, 0.6675, 0.052], ["Si", 0.8329, 0.0005, 0.0513], ["Si", 0.6675, 0.1672, 0.0516], ["Si", 0.834, 0.5002, 0.0523], ["Si", 0.001, 0.8342, 0.052], ["Si", 0.9996, 0.3332, 0.0513], ["C", 0.1667, 0.5, 0.0648], ["C", 0.3333, 0.8333, 0.0648], ["C", 0.1667, 1.0, 0.0648], ["C", 0.3333, 0.3333, 0.0648], ["C", 0.5, 0.6667, 0.0648], ["C", 0.5, 0.1667, 0.0648], ["C", 0.6667, 0.5, 0.0648], ["C", 0.8333, 0.8333, 0.0648], ["C", 0.6667, 1.0, 0.0648], ["C", 0.8333, 0.3333, 0.0648], ["C", 0.0, 0.6667, 0.0648], ["C", 0.0, 0.1667, 0.0648], ["Si", 0.1667, 0.5, 0.1038], ["Si", 0.3333, 0.8333, 0.1038], ["Si", 0.1667, 1.0, 0.1038], ["Si", 0.3333, 0.3333, 0.1038], ["Si", 0.5, 0.6667, 0.1038], ["Si", 0.5, 0.1667, 0.1038], ["Si", 0.6667, 0.5, 0.1038], ["Si", 0.8333, 0.8333, 0.1038], ["Si", 0.6667, 1.0, 0.1038], ["Si", 0.8333, 0.3333, 0.1038], ["Si", 0.0, 0.6667, 0.1038], ["Si", 0.0, 0.1667, 0.1038], ["C", 0.1667, 0.6667, 0.1168], ["C", 0.3333, 0.0, 0.1168], ["C", 0.1667, 0.1667, 0.1168], ["C", 0.3333, 0.5, 0.1168], ["C", 0.5, 0.8333, 0.1168], ["C", 0.5, 0.3333, 0.1168], ["C", 0.6667, 0.6667, 0.1168], ["C", 0.8333, 0.0, 0.1168], ["C", 0.6667, 0.1667, 0.1168], ["C", 0.8333, 0.5, 0.1168], ["C", 0.0, 0.8333, 0.1168], ["C", 0.0, 0.3333, 0.1168], ["Si", 0.1667, 0.6667, 0.1558], ["Si", 0.3333, 0.0, 0.1558], ["Si", 0.1667, 0.1667, 0.1558], ["Si", 0.3333, 0.5, 0.1558], ["Si", 0.5, 0.8333, 0.1558], ["Si", 0.5, 0.3333, 0.1558], ["Si", 0.6667, 0.6667, 0.1558], ["Si", 0.8333, 0.0, 0.1558], ["Si", 0.6667, 0.1667, 0.1558], ["Si", 0.8333, 0.5, 0.1558], ["Si", 0.0, 0.8333, 0.1558], ["Si", 0.0, 0.3333, 0.1558], ["C", 1.0, 0.5, 0.1686], ["C", 0.1667, 0.8333, 0.1686], ["C", 0.0, 0.0, 0.1686], ["C", 0.1667, 0.3333, 0.1686], ["C", 0.3333, 0.6667, 0.1686], ["C", 0.3333, 0.1667, 0.1686], ["C", 0.5, 0.5, 0.1686], ["C", 0.6667, 0.8333, 0.1686], ["C", 0.5, 1.0, 0.1686], ["C", 0.6667, 0.3333, 0.1686], ["C", 0.8333, 0.6667, 0.1686], ["C", 0.8333, 0.1667, 0.1686], ["Si", 1.0, 0.5, 0.2077], ["Si", 0.1667, 0.8333, 0.2077], ["Si", 0.0, 0.0, 0.2077], ["Si", 0.1667, 0.3333, 0.2077], ["Si", 0.3333, 0.6667, 0.2077], ["Si", 0.3333, 0.1667, 0.2077], ["Si", 0.5, 0.5, 0.2077], ["Si", 0.6667, 0.8333, 0.2077], ["Si", 0.5, 1.0, 0.2077], ["Si", 0.6667, 0.3333, 0.2077], ["Si", 0.8333, 0.6667, 0.2077], ["Si", 0.8333, 0.1667, 0.2077], ["C", 0.1667, 0.6667, 0.2207], ["C", 0.3333, 0.0, 0.2207], ["C", 0.1667, 0.1667, 0.2207], ["C", 0.3333, 0.5, 0.2207], ["C", 0.5, 0.8333, 0.2207], ["C", 0.5, 0.3333, 0.2207], ["C", 0.6667, 0.6667, 0.2207], ["C", 0.8333, 0.0, 0.2207], ["C", 0.6667, 0.1667, 0.2207], ["C", 0.8333, 0.5, 0.2207], ["C", 0.0, 0.8333, 0.2207], ["C", 0.0, 0.3333, 0.2207], ["H", 0.1667, 0.6667, 0.2427], ["H", 0.3333, 0.0, 0.2427], ["H", 0.1667, 0.1667, 0.2427], ["H", 0.3333, 0.5, 0.2427], ["H", 0.5, 0.8333, 0.2427], ["H", 0.5, 0.3333, 0.2427], ["H", 0.6667, 0.6667, 0.2427], ["H", 0.8333, 0.0, 0.2427], ["H", 0.6667, 0.1667, 0.2427], ["H", 0.8333, 0.5, 0.2427], ["H", 0.0, 0.8333, 0.2427], ["H", 0.0, 0.3333, 0.2427], ["O", 0.0346, 0.1505, 0.8559], ["Zn", 0.5076, 0.938, 0.7302], ["Zn", 0.825, 0.2509, 0.7176], ["N", 0.8247, 0.1456, 0.6028], ["N", 0.7805, 0.5626, 0.8043], ["Zn", 0.372, 0.599, 0.7235], ["Al", 0.905, 0.7855, 0.8507], ["Al", 0.9936, 0.0509, 0.8865], ["Zn", 0.8007, 0.114, 0.665], ["O", 0.9053, 0.9533, 0.7402], ["N", 0.6904, 0.1106, 0.7403], ["O", 0.4994, 0.2611, 0.7557], ["O", 0.2701, 0.2472, 0.8108], ["Zn", 0.6666, 0.1717, 0.6177], ["N", 0.088, 0.1533, 0.9161], ["Zn", 0.9196, 0.3555, 0.8728], ["Zn", 0.9142, 0.582, 0.7085], ["Al", 0.3493, 0.0818, 0.7484], ["Zn", 0.7351, 0.5116, 0.7685], ["N", 0.4369, 0.9071, 0.9177], ["O", 0.0097, 0.3954, 0.9054], ["N", 0.9402, 0.0528, 0.796], ["Al", 0.5035, 0.8322, 0.6142], ["O", 0.3409, 0.5161, 0.9155], ["Zn", 0.5285, 0.8547, 0.9444], ["Al", 0.9578, 0.0559, 0.7089], ["O", 0.5196, 0.7397, 0.8741], ["O", 0.8029, 0.9767, 0.6884], ["O", 0.9747, 0.4425, 0.7095], ["Al", 0.689, 0.8928, 0.868], ["O", 0.3932, 0.956, 0.7635], ["O", 0.0233, 0.2285, 0.7242], ["Al", 0.7806, 0.4823, 0.8364], ["N", 0.6554, 0.5662, 0.9196], ["O", 0.0492, 0.823, 0.8274], ["Zn", 0.2617, 0.3914, 0.7881], ["O", 0.0092, 0.8929, 0.8791], ["O", 0.1022, 0.3605, 0.813], ["N", 0.1476, 0.8254, 0.602], ["Zn", 0.8299, 0.504, 0.617], ["O", 0.8418, 0.6688, 0.9672], ["Al", 0.7656, 0.9536, 0.8156], ["Zn", 0.2315, 0.2793, 0.729], ["Zn", 0.5659, 0.3838, 0.723], ["Zn", 0.997, 0.3397, 0.9455], ["O", 0.569, 0.2186, 0.9189], ["O", 0.7793, 0.8403, 0.8416], ["O", 0.5446, 0.8614, 0.6485], ["Zn", 0.5119, 0.3272, 0.943], ["Zn", 0.0516, 0.4716, 0.6718], ["O", 0.6727, 0.1798, 0.6585], ["Al", 0.3342, 0.508, 0.9515], ["O", 0.6578, 0.828, 0.5989], ["O", 0.3926, 0.4387, 0.7085], ["O", 0.8906, 0.5503, 0.6583], ["N", 0.818, 0.6006, 0.8644], ["O", 0.0094, 0.0149, 0.9664], ["Zn", 0.8634, 0.7594, 0.736], ["O", 0.3466, 0.6634, 0.9664], ["Al", 0.4819, 0.4518, 0.6754], ["O", 0.0053, 0.2759, 0.6572], ["Zn", 0.3673, 0.7702, 0.8884], ["O", 0.998, 0.4903, 0.6003], ["N", 0.3439, 0.6699, 0.6014], ["Al", 0.9703, 0.7011, 0.7987], ["O", 0.6708, 0.3503, 0.9674], ["O", 0.1689, 0.3382, 0.5983], ["O", 0.252, 0.4623, 0.7536], ["N", 0.178, 0.3404, 0.9638], ["Zn", 0.6644, 0.2214, 0.7703], ["Zn", 0.4544, 0.1292, 0.6762], ["O", 0.0643, 0.6078, 0.8123], ["N", 0.6498, 0.3336, 0.6039], ["Zn", 0.7224, 0.3772, 0.6674], ["O", 0.7016, 0.0235, 0.8432], ["Zn", 0.6623, 0.6556, 0.621], ["Zn", 0.4679, 0.3273, 0.6194], ["Zn", 0.8502, 0.9925, 0.619], ["Zn", 0.3531, 0.808, 0.6721], ["O", 0.2106, 0.6205, 0.6548], ["O", 0.4909, 0.0086, 0.9672], ["Al", 0.6462, 0.1558, 0.8396], ["Zn", 0.3011, 0.9904, 0.6224], ["O", 0.9181, 0.8797, 0.6423], ["Zn", 0.8467, 0.012, 0.9411], ["N", 0.1708, 0.8342, 0.9642], ["O", 0.318, 0.0232, 0.7147], ["O", 0.3312, 0.1535, 0.599], ["N", 0.8304, 0.1679, 0.9615], ["N", 0.5608, 0.1507, 0.806], ["Al", 0.4616, 0.0695, 0.8981], ["O", 0.9015, 0.37, 0.7749], ["O", 0.3487, 0.8446, 0.8196], ["Zn", 0.6073, 0.8002, 0.6815], ["N", 0.4481, 0.7776, 0.706], ["O", 0.5024, 0.508, 0.598], ["N", 0.677, 0.825, 0.9614], ["Zn", 0.3255, 0.5, 0.6211], ["Al", 0.163, 0.1625, 0.9495], ["O", 0.1914, 0.7595, 0.8707], ["O", 0.0029, 0.7927, 0.6989], ["N", 0.3304, 0.1598, 0.9614], ["Al", 0.1828, 0.7633, 0.8341], ["Zn", 0.1743, 0.6729, 0.6189], ["O", 0.0039, 0.8158, 0.7707], ["Al", 0.3287, 0.9776, 0.9455], ["O", 0.0038, 0.9943, 0.596], ["Al", 0.009, 0.6786, 0.9521], ["O", 0.6339, 0.6331, 0.664], ["O", 0.9876, 0.6932, 0.9163], ["Al", 0.989, 0.8388, 0.6126], ["N", 0.2945, 0.9564, 0.6614], ["Al", 0.0275, 0.9931, 0.7696], ["Al", 0.0809, 0.1878, 0.8218], ["O", 0.8048, 0.9649, 0.8963], ["Al", 0.679, 0.6573, 0.9522], ["O", 0.494, 0.9839, 0.5997], ["Al", 0.1272, 0.8421, 0.8947], ["O", 0.5001, 0.5137, 0.9667], ["Zn", 0.1741, 0.2417, 0.6618], ["N", 0.8298, 0.6727, 0.6008], ["N", 0.8288, 0.3382, 0.8387], ["O", 0.2686, 1.0, 0.9096], ["Zn", 0.8543, 0.7228, 0.6682], ["O", 0.1167, 0.0885, 0.6904], ["Zn", 0.7965, 0.0485, 0.7639], ["Zn", 0.5323, 0.6076, 0.8981], ["N", 0.7527, 0.5577, 0.7314], ["Zn", 0.1644, 0.3453, 0.9035], ["Zn", 0.0459, 0.396, 0.7481], ["Al", 0.9719, 0.4133, 0.8088], ["O", 0.2018, 0.116, 0.756], ["Zn", 0.9985, 0.3129, 0.617], ["Al", 0.1758, 0.9539, 0.6901], ["N", 0.5494, 0.3286, 0.6849], ["O", 0.5215, 0.1212, 0.8651], ["Zn", 0.6771, 0.1891, 0.9465], ["N", 0.3562, 0.3771, 0.6466], ["Zn", 0.4168, 0.2028, 0.8067], ["Al", 0.8128, 0.6051, 0.9004], ["O", 0.9984, 0.517, 0.9657], ["O", 0.6277, 0.9199, 0.7912], ["Al", 0.4737, 0.9507, 0.7953]]}, "definitions": "The barrier for holes is the channel's valence edge less the insulator's, and that for electrons is the insulator's conduction edge less the channel's. By our own rule, the glass's valence edge passes over one filled level for every 20 anions, which in oxides usually puts it 0.2 to 0.7 eV under the highest, and with nitrogen can put it further. Its conduction edge passes over up to as many empty levels that are spread over fewer than ten atoms.", "run_times": ["r²SCAN and HSE06 on the channel's crystal (8 atoms): 8 s on 16 vCPUs (Intel Xeon).", "melt, quench and vibrations of the glass with PET-MAD, 6 runs (143 atoms): 1,953 to 4,898 s each on 4 vCPUs (AMD EPYC, Intel Xeon).", "r²SCAN relaxation of the glass in the DFT code, 6 runs (143 atoms): 219 to 388 s each on 16 vCPUs (AMD EPYC, Intel Xeon).", "levels of the glass in the DFT code, once with HSE06 and twice with dielectric-dependent PBE0, 6 runs (143 atoms): 472 to 660 s each on 16 vCPUs (AMD EPYC).", "melt and quench of the insulator on the channel with PET-MAD, 10 runs (311 atoms): 677 to 2,107 s each on 16 vCPUs (AMD EPYC, Intel Xeon).", "r²SCAN relaxation of the stack in the DFT code, 10 runs (407 atoms): 187 to 512 s each on 16 vCPUs (AMD EPYC)."]}